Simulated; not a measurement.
{"material": "amorphous SiO₂/largely crystalline HfO₂ with an oxide layer of 75% Y and 25% Tl", "family": "dipole layers between amorphous silica and largely crystalline hafnia", "design": {"dopant": "Tl", "codopant": "Y", "share": 75}, "added_cations_1e14_per_cm2": {"Tl": 1.81, "Y": 5.44}, "method": "Learned potentials made this structure. NEP89 quenched the two films, and PET-MAD relaxed them, and then, with every mass set to 25 u, melted the middle of the stack at 5000 K, held it at 3200 K for 4.5 ps, cooled it to 1400 K in 9 ps and then to 100 K, and relaxed it. r²SCAN at 500 eV (PAW, Γ point, dipole correction) then relaxed it for up to 12 steps, towards 0.12 eV/Å. Atoms tagged 0 stayed where the potentials put them, and those tagged 2 moved as one body. The undoped stacks' and crystalline oxides' values were calculated beforehand in the DFT code, with the same PAW files. A threshold shift is the vacuum step of a blank, which is the same stack with a layer of HfO₂, less this stack's.", "check_against_measurements": "This method missed its check: for six elements, differences between mean shifts were 0.32 V off, where 0.25 was allowed and predicting no change gives 0.44. That supports a large change's direction, and not its size. The other quantities are unchecked. No measured shift was compared for Tl. Measured with Y alone, in other stacks: −0.14 V for 0.1 nm of its oxide, and −0.22 V for 0.7 nm (Zheng et al., IEEE Transactions on Electron Devices, 2022).", "limits": "There is no silicon channel, gate metal or fixed charge, and the layer was put at the interface by hand. The potentials have no explicit long-range electrostatics. PET-MAD's energies favour large dipoles more than r²SCAN's do, so it probably exaggerates differences between layers. The slab's free faces can set its gap. The melt's height is fixed by an assumed volume for each oxide, which the added thickness mostly repeats.", "note": "This is one small glass. Its step scatters from glass to glass by 0.6 to 1.2 V, depending on the layer, so only the mean of many is a prediction. A state's shares are as the DFT code divides it among the atoms, and another division would give other shares.", "zero_of_the_shifts": "The blank only adds HfO₂ to HfO₂, which should shift nothing, yet its vacuum step lies 0.26 ± 0.05 V from that of the stack with no layer, for an unknown cause. So the zero of these shifts is unsure by about that much, and those from the blank were mostly more negative than the measured ones.", "threshold_shift_of_all_cells_V": {"mean": -0.614, "standard_error": 0.071, "cells": 126, "mean_from_the_stack_with_no_layer": -0.345}, "r2SCAN": {"vacuum_step_hafnia_less_silica_eV": -1.447, "slab_gap_eV": 3.509, "highest_filled_state_shares": {"O": 0.59, "Si": 0.02, "Hf": 0.0, "Y": 0.01, "Tl": 0.37}, "lowest_empty_state_shares": {"O": 0.37, "Si": 0.01, "Hf": 0.34, "Y": 0.03, "Tl": 0.25}, "threshold_shift_V": -0.411, "largest_force_left_eV_per_angstrom": 0.089, "dopants": {"Tl": {"effective_coordination_number": 3.45, "oxygen_bond_angstrom": 2.628, "share_of_its_oxygens_on_Si": 0.9, "share_of_its_oxygens_on_Hf": 0.3}, "Y": {"effective_coordination_number": 5.23, "oxygen_bond_angstrom": 2.258, "share_of_its_oxygens_on_Si": 0.4, "share_of_its_oxygens_on_Hf": 0.68}}, "Si_O_Si_bridges": 41, "oxygens_on_one_Si": 14, "O_O_bonds": 0}, "structure_from_the_learned_potentials": {"cell_angstrom": [10.5, 10.5, 29.0], "elements": "O O Si O Si O O O O O Si Si O O O O O O O Si O O Si O O O O O Si O O O O Si O Si O Si O O Si O O O Si O O O Si O Si Si Si Si Si O O O O O O O O O Si Si Si Si O Si O Si Hf O O O Hf Hf O O O O O O Hf Hf O O O O O O O O O O O O O O O Hf Hf O O Hf Hf O O Hf Hf O O O Hf O O Hf Hf Hf O Hf O O O O O Hf O O Hf Hf O Hf O O O O Hf Hf O O Hf Hf O Y Tl O Y O O O O O O Y Tl Y Y Y O O", "tags": "000100110111100000111011001101010000010101100100101111111100111110000000112212212121222121111221222222112111122221221122112121122211211112121112111111111111111111", "positions_angstrom": [[3.497, 2.172, 6.152], [4.709, 10.22, 8.479], [0.591, 2.062, 8.514], [7.434, 2.554, 9.094], [2.102, 1.363, 6.162], [1.678, 7.81, 5.054], [0.68, 1.97, 10.138], [3.025, 7.845, 12.82], [9.574, 1.588, 8.17], [8.662, 0.533, 10.373], [6.871, 3.947, 9.625], [8.693, 5.764, 11.419], [5.771, 3.574, 10.794], [1.025, 2.388, 5.497], [9.637, 4.157, 6.245], [4.038, 8.484, 5.706], [7.383, 0.137, 8.121], [5.687, 0.768, 6.312], [5.383, 8.113, 10.357], [3.581, 6.385, 12.412], [9.746, 6.514, 10.424], [10.448, 8.305, 8.787], [4.462, 1.056, 9.432], [8.046, 4.648, 10.46], [1.365, 6.654, 7.435], [8.922, 6.267, 7.866], [7.881, 8.101, 9.521], [2.457, 8.032, 9.675], [2.509, 8.99, 5.812], [7.252, 9.462, 11.811], [2.26, 10.498, 5.287], [3.078, 1.518, 10.071], [4.19, 7.248, 8.083], [8.236, 1.189, 8.989], [9.948, 6.637, 5.519], [6.011, 10.142, 7.453], [7.526, 5.428, 5.825], [4.011, 7.425, 9.718], [5.747, 3.474, 6.227], [4.872, 8.69, 16.641], [4.978, 2.168, 6.766], [0.567, 4.593, 15.754], [9.427, 5.222, 12.727], [4.911, 2.234, 8.41], [9.001, 5.64, 6.374], [7.474, 6.862, 11.754], [5.216, 6.1, 6.187], [1.629, 1.094, 7.71], [1.888, 1.626, 11.203], [0.963, 3.523, 7.874], [5.021, 10.258, 17.019], [9.224, 7.285, 9.09], [9.424, 0.781, 14.428], [5.752, 2.216, 11.734], [6.95, 8.161, 10.867], [3.773, 6.195, 10.785], [7.224, 1.726, 12.257], [1.864, 2.755, 12.385], [6.573, 4.87, 8.28], [2.074, 9.091, 7.365], [9.395, 0.417, 12.81], [5.447, 0.962, 10.707], [2.067, 0.316, 12.134], [4.785, 2.346, 13.011], [8.081, 0.392, 11.866], [6.244, 4.941, 6.673], [4.938, 7.596, 6.715], [1.471, 7.997, 8.36], [6.199, 8.6, 6.987], [1.042, 6.544, 5.836], [1.518, 5.007, 5.552], [0.704, 3.779, 6.272], [10.216, 9.268, 19.552], [7.709, 2.717, 19.634], [6.37, 6.531, 22.131], [9.87, 4.008, 21.941], [5.901, 3.66, 19.313], [8.12, 5.415, 22.423], [8.115, 9.295, 23.877], [8.191, 10.267, 20.112], [6.37, 4.006, 21.939], [9.871, 7.427, 18.777], [2.869, 6.53, 22.132], [10.255, 10.086, 15.129], [4.619, 5.416, 22.423], [1.118, 0.168, 22.409], [8.123, 6.856, 23.943], [10.158, 2.193, 18.863], [9.869, 1.287, 22.123], [1.167, 10.475, 20.354], [9.75, 10.237, 17.909], [9.638, 4.802, 18.067], [5.477, 2.836, 17.495], [4.617, 9.296, 23.88], [4.619, 6.855, 23.946], [0.909, 4.926, 20.287], [6.366, 9.259, 21.927], [4.618, 4.042, 23.892], [9.87, 6.533, 22.121], [4.617, 1.6, 23.937], [9.87, 9.262, 21.925], [6.37, 8.005, 23.513], [2.804, 4.469, 19.73], [4.718, 0.182, 20.355], [2.869, 9.256, 21.926], [8.198, 6.257, 18.661], [9.691, 3.814, 19.874], [8.559, 2.384, 16.855], [3.935, 2.839, 19.362], [1.118, 5.416, 22.422], [9.87, 8.003, 23.508], [1.12, 4.042, 23.894], [1.119, 1.599, 23.94], [4.962, 6.181, 13.266], [2.869, 8.005, 23.514], [2.868, 1.282, 22.121], [6.258, 4.243, 14.778], [0.109, 2.918, 16.776], [9.869, 2.749, 23.521], [6.369, 2.748, 23.519], [1.547, 8.958, 18.455], [1.128, 9.803, 16.487], [8.118, 4.042, 23.895], [1.46, 7.772, 16.043], [2.867, 4.006, 21.938], [4.707, 5.18, 20.194], [2.622, 9.983, 15.144], [4.617, 0.166, 22.407], [1.114, 6.854, 23.943], [6.369, 1.283, 22.125], [8.382, 1.185, 18.422], [3.398, 2.306, 17.362], [8.119, 1.6, 23.941], [3.004, 9.729, 19.706], [1.922, 3.649, 17.962], [6.938, 7.787, 18.837], [1.512, 1.392, 16.754], [1.118, 9.294, 23.879], [4.363, 4.665, 14.589], [8.119, 0.169, 22.408], [4.932, 0.816, 15.8], [8.244, 5.297, 20.324], [6.234, 9.391, 19.814], [2.869, 2.748, 23.517], [2.832, 6.092, 18.556], [3.077, 1.279, 13.955], [7.371, 6.416, 14.48], [4.111, 6.026, 15.981], [0.648, 4.154, 13.588], [3.69, 0.24, 17.945], [7.892, 0.776, 14.848], [3.365, 3.058, 15.412], [6.386, 0.028, 17.994], [2.67, 5.255, 13.239], [6.517, 5.213, 18.133], [1.011, 6.163, 17.437], [0.759, 8.759, 12.152], [3.368, 7.945, 14.997], [6.64, 2.305, 15.594], [4.851, 6.76, 18.038], [10.262, 2.223, 14.697], [4.44, 8.331, 19.524]]}, "structure_after_r2SCAN": {"cell_angstrom": [10.5, 10.5, 29.0], "elements": "O O Si O Si O O O O O Si Si O O O O O O O Si O O Si O O O O O Si O O O O Si O Si O Si O O Si O O O Si O O O Si O Si Si Si Si Si O O O O O O O O O Si Si Si Si O Si O Si Hf O O O Hf Hf O O O O O O Hf Hf O O O O O O O O O O O O O O O Hf Hf O O Hf Hf O O Hf Hf O O O Hf O O Hf Hf Hf O Hf O O O O O Hf O O Hf Hf O Hf O O O O Hf Hf O O Hf Hf O Y Tl O Y O O O O O O Y Tl Y Y Y O O", "tags": "000100110111100000111011001101010000010101100100101111111100111110000000112212212121222121111221222222112111122221221122112121122211211112121112111111111111111111", "positions_angstrom": [[3.497, 2.172, 6.152], [4.709, 10.22, 8.479], [0.591, 2.062, 8.514], [7.422, 2.545, 9.088], [2.102, 1.363, 6.162], [1.678, 7.81, 5.054], [0.668, 1.93, 10.132], [2.986, 7.636, 12.574], [9.574, 1.588, 8.17], [8.609, 0.497, 10.353], [6.872, 3.942, 9.607], [8.676, 5.745, 11.39], [5.786, 3.574, 10.789], [1.025, 2.388, 5.497], [9.637, 4.157, 6.245], [4.038, 8.484, 5.706], [7.383, 0.137, 8.121], [5.687, 0.768, 6.312], [5.342, 8.043, 10.376], [3.555, 6.178, 12.205], [9.739, 6.495, 10.41], [10.448, 8.305, 8.787], [4.464, 1.045, 9.413], [8.063, 4.622, 10.428], [1.365, 6.654, 7.435], [8.922, 6.267, 7.866], [7.86, 8.074, 9.52], [2.45, 7.996, 9.674], [2.509, 8.99, 5.812], [7.162, 9.424, 11.788], [2.26, 10.498, 5.287], [3.063, 1.443, 10.035], [4.19, 7.248, 8.083], [8.236, 1.189, 8.989], [9.948, 6.637, 5.519], [6.011, 10.142, 7.453], [7.526, 5.428, 5.825], [3.988, 7.37, 9.693], [5.747, 3.474, 6.227], [4.879, 8.398, 16.344], [4.978, 2.168, 6.766], [0.58, 4.379, 15.512], [9.383, 5.156, 12.695], [4.911, 2.234, 8.41], [9.001, 5.64, 6.374], [7.459, 6.824, 11.743], [5.216, 6.1, 6.187], [1.629, 1.094, 7.71], [1.867, 1.462, 11.148], [0.963, 3.523, 7.874], [5.021, 9.977, 16.671], [9.22, 7.288, 9.084], [9.442, 0.547, 14.28], [5.765, 2.21, 11.704], [6.91, 8.109, 10.853], [3.779, 6.014, 10.586], [7.208, 1.674, 12.287], [1.882, 2.523, 12.379], [6.573, 4.87, 8.28], [2.074, 9.091, 7.365], [9.403, 0.292, 12.662], [5.445, 0.964, 10.693], [2.045, 0.103, 11.994], [4.774, 2.354, 12.962], [8.027, 0.318, 11.831], [6.244, 4.941, 6.673], [4.938, 7.596, 6.715], [1.471, 7.997, 8.36], [6.199, 8.6, 6.987], [1.042, 6.544, 5.836], [1.518, 5.007, 5.552], [0.704, 3.779, 6.272], [10.176, 9.015, 19.232], [7.709, 2.45, 19.322], [6.341, 6.282, 21.776], [9.841, 3.759, 21.587], [5.904, 3.397, 19.002], [8.091, 5.167, 22.069], [8.087, 9.046, 23.522], [8.168, 10.009, 19.772], [6.341, 3.758, 21.585], [9.815, 7.186, 18.432], [2.841, 6.281, 21.778], [10.325, 9.836, 14.866], [4.59, 5.168, 22.068], [1.089, -0.081, 22.054], [8.094, 6.607, 23.589], [10.14, 1.933, 18.545], [9.84, 1.038, 21.768], [1.142, 10.226, 20.004], [9.752, 10.0, 17.595], [9.617, 4.534, 17.74], [5.515, 2.476, 17.221], [4.588, 9.047, 23.526], [4.591, 6.606, 23.592], [0.873, 4.694, 19.942], [6.338, 9.01, 21.573], [4.589, 3.793, 23.538], [9.841, 6.284, 21.767], [4.588, 1.351, 23.583], [9.841, 9.013, 21.571], [6.341, 7.756, 23.159], [2.771, 4.233, 19.408], [4.697, -0.064, 19.999], [2.841, 9.008, 21.572], [8.167, 5.985, 18.291], [9.652, 3.557, 19.542], [8.523, 2.186, 16.566], [3.934, 2.607, 19.06], [1.09, 5.167, 22.067], [9.841, 7.755, 23.154], [1.091, 3.793, 23.539], [1.09, 1.35, 23.585], [4.92, 6.022, 13.09], [2.841, 7.756, 23.16], [2.84, 1.034, 21.767], [6.307, 4.064, 14.565], [0.104, 2.69, 16.523], [9.841, 2.5, 23.167], [6.34, 2.5, 23.165], [1.528, 8.649, 18.162], [1.179, 9.532, 16.229], [8.089, 3.793, 23.541], [1.454, 7.512, 15.74], [2.839, 3.757, 21.584], [4.697, 4.941, 19.847], [2.666, 9.687, 14.893], [4.589, -0.082, 22.053], [1.086, 6.606, 23.589], [6.34, 1.034, 21.771], [8.352, 0.93, 18.071], [3.389, 2.051, 17.113], [8.09, 1.351, 23.587], [2.991, 9.458, 19.379], [1.897, 3.384, 17.693], [6.9, 7.494, 18.541], [1.537, 1.143, 16.451], [1.089, 9.046, 23.525], [4.396, 4.401, 14.31], [8.09, -0.079, 22.054], [4.961, 0.504, 15.424], [8.207, 5.054, 19.968], [6.215, 9.13, 19.467], [2.84, 2.5, 23.163], [2.803, 5.864, 18.269], [3.081, 1.035, 13.834], [7.468, 6.148, 14.491], [4.087, 5.72, 15.739], [0.635, 3.996, 13.402], [3.68, -0.049, 17.59], [7.921, 0.441, 14.734], [3.402, 2.836, 15.226], [6.374, -0.258, 17.652], [2.654, 5.04, 13.005], [6.501, 4.916, 17.788], [0.982, 5.959, 17.17], [0.678, 8.577, 12.184], [3.401, 7.638, 14.734], [6.622, 2.05, 15.269], [4.834, 6.472, 17.764], [10.234, 2.003, 14.518], [4.418, 8.074, 19.221]]}, "run_times": ["melt and quench of 2 cells with the learned potential PET-MAD, 64 runs (162 atoms): 1,993 to 5,493 s each on 4 vCPUs (AMD EPYC, Intel Xeon).", "r²SCAN relaxation, 126 runs (162 atoms): 98 to 1,571 s each on 16 vCPUs (AMD EPYC, Intel Xeon).", "HSE06 single point, 3 runs (162 atoms): 834 to 1,563 s each on 16 vCPUs (Intel Xeon)."]}